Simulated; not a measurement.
{"material": "amorphous Y₀.₇Hf₀.₃O₁.₂N₀.₃ on GaN", "family": "amorphous insulators on GaN and silicon carbide", "design": {"channel": "GaN", "host": "Y", "guest": "Hf", "share": 0.3, "nitrogen": 0.2}, "what": "one periodic stack of amorphous Y₀.₇Hf₀.₃O₁.₂N₀.₃ and GaN(0001), with two interfaces", "formula": "Ga120Hf13Y30H18N134O59", "method": "Quenched from the melt with the learned potential PET-MAD, and partly relaxed in r²SCAN with the channel's inner planes held. The barriers use this stack's line-up, HSE06 edges for the channel, and dielectric-dependent PBE0 edges for the vibrating glass. The channel is two mirrored halves, whose backs are capped with hydrogen and face each other across a gap.", "check_against_measurements": {"summary": "Barriers for holes were compared with 18 photoemission values from three groups, mostly of simple oxides on GaN. A change of insulator within one group's values was 0.63 eV off, against 1.03 eV for predicting no change, but among the metal oxides alone it was hardly better than predicting no change. Barriers for electrons failed the same check (1.6 eV off, no better than no change), and oxynitrides, the interface's own dipole and the other properties are unchecked.", "properties": {"barrier for holes": {"bar": "missed, with an error in a change of 0.63 eV, where 0.5 was allowed and predicting no change gives 1.03", "least_change_taken_as_resolved": "0.65 eV"}}, "failed": {"barrier for electrons": "an error in a change of 1.63 eV, against a bar of 0.50 and 1.60 for predicting no change"}}, "known_limit": "Against 12 measured cases on GaN and SiC, ten of this method's conduction edges were within about 0.8 eV, as often high as low. MgO's was about 3 eV too low, and that of an oxide of Al and Ti 1.5 eV too high. So a change in the barrier for electrons between insulators was no better than predicting none.", "caveats": ["By our own rule, a cell is partly crystallised if its cations' strongest Bragg peak is over half a perfect crystal's. Glassy ones have 0.15 to 0.4 of it, and some lie between.", "The hybrid's gaps of these glasses can miss those of real films by about 2 eV either way. Silica's is 9.9 eV against a measured 8.9 (Afanas'ev and Stesmans, 2000), and MgO's barriers on GaN are 2.3 eV for holes and 0.1 for electrons, against a measured 1.2 and 2.8 (Supardan and colleagues, 2019)."], "quench_ps": 13.8, "partly_crystallised": false, "strongest_bragg_peak_of_the_cations": 0.267, "barriers_ev": {"electrons": 0.797, "holes": 0.484}, "r2scan_gap_at_one_k_point_ev": 1.852, "largest_force_left_ev_angstrom": 0.128, "structure_from_learned_potential": {"lattice_angstrom": [[9.567, 5.524, 0.0], [-9.567, 5.524, 0.0], [0.0, 0.0, 48.146]], "sites_fractional": [["Ga", 0.0052, 0.509, 0.5838], ["Ga", 0.1699, 0.8419, 0.5816], ["Ga", 0.9884, 0.9893, 0.5831], ["Ga", 0.1711, 0.3372, 0.5871], ["Ga", 0.3443, 0.6774, 0.5832], ["Ga", 0.347, 0.1621, 0.5833], ["Ga", 0.5023, 0.503, 0.5832], ["Ga", 0.6894, 0.8396, 0.5816], ["Ga", 0.498, 0.0216, 0.5834], ["Ga", 0.6675, 0.3419, 0.5843], ["Ga", 0.8348, 0.6871, 0.5825], ["Ga", 0.842, 0.1737, 0.5819], ["N", 0.1734, 0.6737, 0.5705], ["N", 0.3297, 0.9953, 0.5655], ["N", 0.1689, 0.1641, 0.5742], ["N", 0.3346, 0.5032, 0.5708], ["N", 0.5155, 0.8503, 0.5728], ["N", 0.5021, 0.3383, 0.5694], ["N", 0.6629, 0.6658, 0.5677], ["N", 0.8401, 0.0119, 0.567], ["N", 0.6759, 0.1787, 0.5703], ["N", 0.838, 0.5137, 0.5712], ["N", 0.0057, 0.8369, 0.5675], ["N", 0.0086, 0.3422, 0.5706], ["Ga", 0.1675, 0.6678, 0.5294], ["Ga", 0.3326, 0.9992, 0.5269], ["Ga", 0.167, 0.1662, 0.5307], ["Ga", 0.3331, 0.4998, 0.5297], ["Ga", 0.5026, 0.8366, 0.53], ["Ga", 0.5006, 0.334, 0.529], ["Ga", 0.6658, 0.6656, 0.5279], ["Ga", 0.8343, 0.0017, 0.5276], ["Ga", 0.6678, 0.1683, 0.5293], ["Ga", 0.834, 0.5019, 0.5299], ["Ga", 0.0011, 0.8336, 0.5279], ["Ga", 0.002, 0.3349, 0.5296], ["N", 0.0, 0.5, 0.5155], ["N", 0.1667, 0.8333, 0.5155], ["N", 0.0, 0.0, 0.5155], ["N", 0.1667, 0.3333, 0.5155], ["N", 0.3333, 0.6667, 0.5155], ["N", 0.3333, 0.1667, 0.5155], ["N", 0.5, 0.5, 0.5155], ["N", 0.6667, 0.8333, 0.5155], ["N", 0.5, 0.0, 0.5155], ["N", 0.6667, 0.3333, 0.5155], ["N", 0.8333, 0.6667, 0.5155], ["N", 0.8333, 0.1667, 0.5155], ["Ga", 0.0, 0.5, 0.4749], ["Ga", 0.1667, 0.8333, 0.4749], ["Ga", 0.0, 0.0, 0.4749], ["Ga", 0.1667, 0.3333, 0.4749], ["Ga", 0.3333, 0.6667, 0.4749], ["Ga", 0.3333, 0.1667, 0.4749], ["Ga", 0.5, 0.5, 0.4749], ["Ga", 0.6667, 0.8333, 0.4749], ["Ga", 0.5, 0.0, 0.4749], ["Ga", 0.6667, 0.3333, 0.4749], ["Ga", 0.8333, 0.6667, 0.4749], ["Ga", 0.8333, 0.1667, 0.4749], ["N", 0.1667, 0.6667, 0.4616], ["N", 0.3333, 1.0, 0.4616], ["N", 0.1667, 0.1667, 0.4616], ["N", 0.3333, 0.5, 0.4616], ["N", 0.5, 0.8333, 0.4616], ["N", 0.5, 0.3333, 0.4616], ["N", 0.6667, 0.6667, 0.4616], ["N", 0.8333, 1.0, 0.4616], ["N", 0.6667, 0.1667, 0.4616], ["N", 0.8333, 0.5, 0.4616], ["N", 0.0, 0.8333, 0.4616], ["N", 1.0, 0.3333, 0.4616], ["Ga", 0.1667, 0.6667, 0.4209], ["Ga", 0.3333, 1.0, 0.4209], ["Ga", 0.1667, 0.1667, 0.4209], ["Ga", 0.3333, 0.5, 0.4209], ["Ga", 0.5, 0.8333, 0.4209], ["Ga", 0.5, 0.3333, 0.4209], ["Ga", 0.6667, 0.6667, 0.4209], ["Ga", 0.8333, 1.0, 0.4209], ["Ga", 0.6667, 0.1667, 0.4209], ["Ga", 0.8333, 0.5, 0.4209], ["Ga", 0.0, 0.8333, 0.4209], ["Ga", 1.0, 0.3333, 0.4209], ["N", 0.0, 0.5, 0.4076], ["N", 0.1667, 0.8333, 0.4076], ["N", 0.0, 0.0, 0.4076], ["N", 0.1667, 0.3333, 0.4076], ["N", 0.3333, 0.6667, 0.4076], ["N", 0.3333, 0.1667, 0.4076], ["N", 0.5, 0.5, 0.4076], ["N", 0.6667, 0.8333, 0.4076], ["N", 0.5, 0.0, 0.4076], ["N", 0.6667, 0.3333, 0.4076], ["N", 0.8333, 0.6667, 0.4076], ["N", 0.8333, 0.1667, 0.4076], ["Ga", 0.0, 0.5, 0.367], ["Ga", 0.1667, 0.8333, 0.367], ["Ga", 0.0, 0.0, 0.367], ["Ga", 0.1667, 0.3333, 0.367], ["Ga", 0.3333, 0.6667, 0.367], ["Ga", 0.3333, 0.1667, 0.367], ["Ga", 0.5, 0.5, 0.367], ["Ga", 0.6667, 0.8333, 0.367], ["Ga", 0.5, 0.0, 0.367], ["Ga", 0.6667, 0.3333, 0.367], ["Ga", 0.8333, 0.6667, 0.367], ["Ga", 0.8333, 0.1667, 0.367], ["N", 0.1667, 0.6667, 0.3537], ["N", 0.3333, 1.0, 0.3537], ["N", 0.1667, 0.1667, 0.3537], ["N", 0.3333, 0.5, 0.3537], ["N", 0.5, 0.8333, 0.3537], ["N", 0.5, 0.3333, 0.3537], ["N", 0.6667, 0.6667, 0.3537], ["N", 0.8333, 1.0, 0.3537], ["N", 0.6667, 0.1667, 0.3537], ["N", 0.8333, 0.5, 0.3537], ["N", 0.0, 0.8333, 0.3537], ["N", 1.0, 0.3333, 0.3537], ["H", 0.3333, 1.0, 0.3325], ["H", 0.1667, 0.1667, 0.3325], ["H", 0.3333, 0.5, 0.3325], ["H", 0.5, 0.8333, 0.3325], ["H", 0.6667, 0.6667, 0.3325], ["H", 0.6667, 0.1667, 0.3325], ["H", 0.8333, 0.5, 0.3325], ["H", 0.0, 0.8333, 0.3325], ["H", 1.0, 0.3333, 0.3325], ["Ga", 0.9959, 0.4974, 0.0004], ["Ga", 0.1655, 0.8385, 0.001], ["Ga", 0.9961, 0.9981, 0.0073], ["Ga", 0.1724, 0.3369, 0.0015], ["Ga", 0.3218, 0.6625, 0.0003], ["Ga", 0.3325, 0.1679, 0.9961], ["Ga", 0.502, 0.4998, 0.9987], ["Ga", 0.6591, 0.8268, 0.9995], ["Ga", 0.4939, 0.9973, 0.9979], ["Ga", 0.6618, 0.3228, 0.9995], ["Ga", 0.8274, 0.6607, 0.9991], ["Ga", 0.8279, 0.1613, 0.0004], ["N", 0.1579, 0.667, 0.0139], ["N", 0.331, 0.004, 0.013], ["N", 0.1659, 0.1651, 0.0128], ["N", 0.3366, 0.5032, 0.0136], ["N", 0.4929, 0.8298, 0.0127], ["N", 0.4967, 0.3299, 0.0121], ["N", 0.6653, 0.6646, 0.0135], ["N", 0.8272, 0.9944, 0.0137], ["N", 0.6622, 0.1582, 0.014], ["N", 0.8285, 0.4948, 0.013], ["N", 0.9939, 0.8294, 0.0134], ["N", 0.9994, 0.3311, 0.0127], ["Ga", 0.1658, 0.6666, 0.0542], ["Ga", 0.3343, 0.0016, 0.0533], ["Ga", 0.1694, 0.1681, 0.0544], ["Ga", 0.3353, 0.5017, 0.054], ["Ga", 0.4989, 0.8334, 0.0533], ["Ga", 0.4996, 0.3328, 0.053], ["Ga", 0.6662, 0.6662, 0.0537], ["Ga", 0.8305, 0.999, 0.0548], ["Ga", 0.6653, 0.1653, 0.0539], ["Ga", 0.8324, 0.4989, 0.0536], ["Ga", 0.9991, 0.8306, 0.0547], ["Ga", 0.9997, 0.3332, 0.0538], ["N", 0.0, 0.5, 0.0672], ["N", 0.1667, 0.8333, 0.0672], ["N", 0.0, 0.0, 0.0672], ["N", 0.1667, 0.3333, 0.0672], ["N", 0.3333, 0.6667, 0.0672], ["N", 0.3333, 0.1667, 0.0672], ["N", 0.5, 0.5, 0.0672], ["N", 0.6667, 0.8333, 0.0672], ["N", 0.5, 0.0, 0.0672], ["N", 0.6667, 0.3333, 0.0672], ["N", 0.8333, 0.6667, 0.0672], ["N", 0.8333, 0.1667, 0.0672], ["Ga", 0.0, 0.5, 0.1079], ["Ga", 0.1667, 0.8333, 0.1079], ["Ga", 0.0, 0.0, 0.1079], ["Ga", 0.1667, 0.3333, 0.1079], ["Ga", 0.3333, 0.6667, 0.1079], ["Ga", 0.3333, 0.1667, 0.1079], ["Ga", 0.5, 0.5, 0.1079], ["Ga", 0.6667, 0.8333, 0.1079], ["Ga", 0.5, 0.0, 0.1079], ["Ga", 0.6667, 0.3333, 0.1079], ["Ga", 0.8333, 0.6667, 0.1079], ["Ga", 0.8333, 0.1667, 0.1079], ["N", 0.1667, 0.6667, 0.1212], ["N", 0.3333, 1.0, 0.1212], ["N", 0.1667, 0.1667, 0.1212], ["N", 0.3333, 0.5, 0.1212], ["N", 0.5, 0.8333, 0.1212], ["N", 0.5, 0.3333, 0.1212], ["N", 0.6667, 0.6667, 0.1212], ["N", 0.8333, 1.0, 0.1212], ["N", 0.6667, 0.1667, 0.1212], ["N", 0.8333, 0.5, 0.1212], ["N", 0.0, 0.8333, 0.1212], ["N", 1.0, 0.3333, 0.1212], ["Ga", 0.1667, 0.6667, 0.1618], ["Ga", 0.3333, 1.0, 0.1618], ["Ga", 0.1667, 0.1667, 0.1618], ["Ga", 0.3333, 0.5, 0.1618], ["Ga", 0.5, 0.8333, 0.1618], ["Ga", 0.5, 0.3333, 0.1618], ["Ga", 0.6667, 0.6667, 0.1618], ["Ga", 0.8333, 1.0, 0.1618], ["Ga", 0.6667, 0.1667, 0.1618], ["Ga", 0.8333, 0.5, 0.1618], ["Ga", 0.0, 0.8333, 0.1618], ["Ga", 1.0, 0.3333, 0.1618], ["N", 0.0, 0.5, 0.1751], ["N", 0.1667, 0.8333, 0.1751], ["N", 0.0, 0.0, 0.1751], ["N", 0.1667, 0.3333, 0.1751], ["N", 0.3333, 0.6667, 0.1751], ["N", 0.3333, 0.1667, 0.1751], ["N", 0.5, 0.5, 0.1751], ["N", 0.6667, 0.8333, 0.1751], ["N", 0.5, 0.0, 0.1751], ["N", 0.6667, 0.3333, 0.1751], ["N", 0.8333, 0.6667, 0.1751], ["N", 0.8333, 0.1667, 0.1751], ["Ga", 0.0, 0.5, 0.2158], ["Ga", 0.1667, 0.8333, 0.2158], ["Ga", 0.0, 0.0, 0.2158], ["Ga", 0.1667, 0.3333, 0.2158], ["Ga", 0.3333, 0.6667, 0.2158], ["Ga", 0.3333, 0.1667, 0.2158], ["Ga", 0.5, 0.5, 0.2158], ["Ga", 0.6667, 0.8333, 0.2158], ["Ga", 0.5, 0.0, 0.2158], ["Ga", 0.6667, 0.3333, 0.2158], ["Ga", 0.8333, 0.6667, 0.2158], ["Ga", 0.8333, 0.1667, 0.2158], ["N", 0.1667, 0.6667, 0.2291], ["N", 0.3333, 1.0, 0.2291], ["N", 0.1667, 0.1667, 0.2291], ["N", 0.3333, 0.5, 0.2291], ["N", 0.5, 0.8333, 0.2291], ["N", 0.5, 0.3333, 0.2291], ["N", 0.6667, 0.6667, 0.2291], ["N", 0.8333, 1.0, 0.2291], ["N", 0.6667, 0.1667, 0.2291], ["N", 0.8333, 0.5, 0.2291], ["N", 0.0, 0.8333, 0.2291], ["N", 1.0, 0.3333, 0.2291], ["H", 0.3333, 1.0, 0.2503], ["H", 0.1667, 0.1667, 0.2503], ["H", 0.3333, 0.5, 0.2503], ["H", 0.5, 0.8333, 0.2503], ["H", 0.6667, 0.6667, 0.2503], ["H", 0.6667, 0.1667, 0.2503], ["H", 0.8333, 0.5, 0.2503], ["H", 0.0, 0.8333, 0.2503], ["H", 1.0, 0.3333, 0.2503], ["O", 0.3682, 0.3228, 0.8016], ["Y", 0.8027, 0.4674, 0.9376], ["Y", 0.3494, 0.3838, 0.9324], ["O", 0.9067, 0.7914, 0.7184], ["Y", 0.0137, 0.3123, 0.9428], ["O", 0.272, 0.6543, 0.963], ["O", 0.3213, 0.172, 0.957], ["Hf", 0.8231, 0.764, 0.7567], ["O", 0.5193, 0.5151, 0.6217], ["O", 0.4745, 0.2157, 0.6715], ["O", 0.8825, 0.7689, 0.832], ["O", 0.7645, 0.6588, 0.6738], ["Hf", 0.6783, 0.6916, 0.8245], ["N", 0.473, 0.9896, 0.9594], ["Y", 0.0265, 0.4241, 0.8132], ["N", 0.6107, 0.295, 0.7839], ["O", 0.5953, 0.9943, 0.7808], ["Y", 0.2562, 0.8607, 0.87], ["Y", 0.5347, 0.2974, 0.8797], ["N", 0.9524, 0.221, 0.7918], ["O", 0.6758, 0.4808, 0.9049], ["O", 0.8408, 0.1479, 0.9626], ["Y", 0.5185, 0.4095, 0.7657], ["Y", 0.9448, 0.0459, 0.8197], ["O", 0.1126, 0.2622, 0.9081], ["N", 0.8805, 0.5037, 0.8051], ["Y", 0.0528, 0.1845, 0.6583], ["Hf", 0.5173, 0.1138, 0.7591], ["O", 0.7019, 0.3804, 0.6221], ["O", 0.2538, 0.607, 0.6783], ["O", 0.158, 0.8593, 0.9623], ["Hf", 0.3358, 0.0164, 0.9354], ["Y", 0.1802, 0.7536, 0.7569], ["O", 0.4995, 0.1486, 0.9108], ["O", 0.862, 0.3022, 0.9096], ["N", 0.6894, 0.8388, 0.7351], ["Y", 0.32, 0.4003, 0.8402], ["O", 0.4806, 0.0018, 0.7234], ["O", 0.4385, 0.4449, 0.6801], ["N", 0.8676, 0.9672, 0.6702], ["O", 0.1608, 0.8655, 0.6213], ["Hf", 0.1432, 0.1391, 0.8808], ["O", 0.6451, 0.8115, 0.9619], ["O", 0.944, 0.0948, 0.8666], ["O", 0.4662, 0.6198, 0.9132], ["N", 0.1769, 0.0809, 0.6609], ["O", 0.5749, 0.783, 0.673], ["Y", 0.3194, 0.2424, 0.6968], ["Hf", 0.1298, 0.696, 0.9405], ["O", 0.1831, 0.3486, 0.6264], ["Y", 0.1648, 0.4942, 0.7157], ["N", 0.7981, 0.2598, 0.8441], ["Hf", 0.9354, 0.2679, 0.8731], ["Y", 0.625, 0.1973, 0.6984], ["Y", 0.1841, 0.6988, 0.6438], ["O", 0.9749, 0.6373, 0.9129], ["O", 0.6198, 0.9376, 0.9091], ["Y", 0.838, 0.3334, 0.6426], ["Y", 0.9777, 0.8564, 0.6488], ["O", 0.676, 0.2936, 0.9627], ["Y", 0.4276, 0.8127, 0.6981], ["Hf", 0.7448, 0.8083, 0.6949], ["N", 0.0138, 0.5665, 0.7294], ["Y", 0.8171, 0.0843, 0.7589], ["N", 0.3326, 0.6821, 0.7388], ["Hf", 0.7002, 0.3583, 0.8228], ["Hf", 0.3359, 0.0476, 0.6463], ["O", 0.3342, 0.0148, 0.7783], ["Y", 0.6005, 0.0291, 0.8297], ["Y", 0.6768, 0.6776, 0.9331], ["O", 0.7533, 0.7573, 0.8892], ["O", 0.5147, 0.499, 0.9606], ["Y", 0.5209, 0.7728, 0.7652], ["O", 0.8589, 0.1631, 0.621], ["O", 0.0346, 0.7144, 0.6724], ["O", 0.4496, 0.8726, 0.855], ["O", 0.1633, 0.6584, 0.7962], ["N", 0.492, 0.1675, 0.8386], ["O", 0.1385, 0.2909, 0.6985], ["Y", 0.456, 0.7898, 0.9388], ["O", 0.1973, 0.0094, 0.8957], ["O", 0.7131, 0.1312, 0.6679], ["Y", 0.6662, 0.1203, 0.9336], ["O", 0.7315, 0.5473, 0.744], ["O", 0.6242, 0.6489, 0.784], ["O", 0.1767, 0.1516, 0.8381], ["O", 0.1162, 0.3907, 0.8517], ["O", 0.8223, 0.647, 0.9611], ["O", 0.6686, 0.4962, 0.8449], ["Y", 0.8322, 0.4345, 0.7599], ["Y", 0.3627, 0.5307, 0.647], ["N", 0.2854, 0.8193, 0.9152], ["O", 0.3579, 0.8998, 0.665], ["O", 0.3532, 0.6894, 0.6214], ["O", 0.1998, 0.3528, 0.9637], ["O", 0.492, 0.6099, 0.8427], ["N", 0.4484, 0.1188, 0.6118], ["O", 0.8662, 0.9313, 0.7808], ["O", 0.1937, 0.9204, 0.8275], ["O", 0.3458, 0.3137, 0.881], ["O", 0.0567, 0.6765, 0.8551], ["Hf", 0.3271, 0.1177, 0.814], ["O", 0.7788, 0.4177, 0.6823], ["Y", 0.7065, 0.9624, 0.6434], ["Y", 0.8544, 0.645, 0.8763], ["Y", 0.6106, 0.4508, 0.6549], ["O", 0.996, 0.7687, 0.7744], ["O", 0.4559, 0.2447, 0.734], ["O", 0.0149, 0.5124, 0.6227], ["Y", 0.5718, 0.7836, 0.8775], ["Hf", 0.8989, 0.6127, 0.7012], ["N", 0.8399, 0.8457, 0.6105], ["Hf", 0.0322, 0.7237, 0.8155], ["O", 0.9958, 0.4923, 0.9606], ["O", 0.7365, 0.2215, 0.7401], ["O", 0.7027, 0.8842, 0.832]]}, "structure_after_r2scan": {"lattice_angstrom": [[9.567, 5.524, 0.0], [-9.567, 5.524, 0.0], [0.0, 0.0, 48.146]], "sites_fractional": [["Ga", 0.0046, 0.506, 0.5838], ["Ga", 0.1692, 0.8393, 0.5816], ["Ga", 0.9876, 0.987, 0.5831], ["Ga", 0.1704, 0.335, 0.5869], ["Ga", 0.3437, 0.6747, 0.5834], ["Ga", 0.3462, 0.1598, 0.5834], ["Ga", 0.502, 0.5005, 0.5833], ["Ga", 0.6888, 0.8376, 0.5815], ["Ga", 0.4971, 0.0195, 0.5836], ["Ga", 0.668, 0.3403, 0.5842], ["Ga", 0.8347, 0.6856, 0.5826], ["Ga", 0.8412, 0.1707, 0.5819], ["N", 0.173, 0.6715, 0.5706], ["N", 0.329, 0.9935, 0.5656], ["N", 0.1685, 0.1624, 0.5741], ["N", 0.3347, 0.5013, 0.5708], ["N", 0.5147, 0.8482, 0.5729], ["N", 0.5019, 0.336, 0.5694], ["N", 0.6626, 0.6638, 0.5677], ["N", 0.8395, 0.0093, 0.5669], ["N", 0.6751, 0.1765, 0.5702], ["N", 0.8381, 0.5122, 0.5712], ["N", 0.0053, 0.8353, 0.5675], ["N", 0.0077, 0.3396, 0.5705], ["Ga", 0.1674, 0.6676, 0.5295], ["Ga", 0.3324, 0.999, 0.527], ["Ga", 0.167, 0.166, 0.5308], ["Ga", 0.3331, 0.4995, 0.5298], ["Ga", 0.5026, 0.8366, 0.5302], ["Ga", 0.5005, 0.3338, 0.5291], ["Ga", 0.6658, 0.6654, 0.528], ["Ga", 0.8342, 0.0015, 0.5276], ["Ga", 0.6678, 0.1681, 0.5294], ["Ga", 0.8341, 0.5021, 0.53], ["Ga", 0.001, 0.8335, 0.5279], ["Ga", 0.0019, 0.3346, 0.5296], ["N", 0.0, 0.5, 0.5155], ["N", 0.1667, 0.8333, 0.5155], ["N", 0.0, 0.0, 0.5155], ["N", 0.1667, 0.3333, 0.5155], ["N", 0.3333, 0.6667, 0.5155], ["N", 0.3333, 0.1667, 0.5155], ["N", 0.5, 0.5, 0.5155], ["N", 0.6667, 0.8333, 0.5155], ["N", 0.5, 0.0, 0.5155], ["N", 0.6667, 0.3333, 0.5155], ["N", 0.8333, 0.6667, 0.5155], ["N", 0.8333, 0.1667, 0.5155], ["Ga", 0.0, 0.5, 0.4749], ["Ga", 0.1667, 0.8333, 0.4749], ["Ga", 0.0, 0.0, 0.4749], ["Ga", 0.1667, 0.3333, 0.4749], ["Ga", 0.3333, 0.6667, 0.4749], ["Ga", 0.3333, 0.1667, 0.4749], ["Ga", 0.5, 0.5, 0.4749], ["Ga", 0.6667, 0.8333, 0.4749], ["Ga", 0.5, 0.0, 0.4749], ["Ga", 0.6667, 0.3333, 0.4749], ["Ga", 0.8333, 0.6667, 0.4749], ["Ga", 0.8333, 0.1667, 0.4749], ["N", 0.1667, 0.6667, 0.4616], ["N", 0.3333, 1.0, 0.4616], ["N", 0.1667, 0.1667, 0.4616], ["N", 0.3333, 0.5, 0.4616], ["N", 0.5, 0.8333, 0.4616], ["N", 0.5, 0.3333, 0.4616], ["N", 0.6667, 0.6667, 0.4616], ["N", 0.8333, 1.0, 0.4616], ["N", 0.6667, 0.1667, 0.4616], ["N", 0.8333, 0.5, 0.4616], ["N", 0.0, 0.8333, 0.4616], ["N", 1.0, 0.3333, 0.4616], ["Ga", 0.1667, 0.6667, 0.4209], ["Ga", 0.3333, 1.0, 0.4209], ["Ga", 0.1667, 0.1667, 0.4209], ["Ga", 0.3333, 0.5, 0.4209], ["Ga", 0.5, 0.8333, 0.4209], ["Ga", 0.5, 0.3333, 0.4209], ["Ga", 0.6667, 0.6667, 0.4209], ["Ga", 0.8333, 1.0, 0.4209], ["Ga", 0.6667, 0.1667, 0.4209], ["Ga", 0.8333, 0.5, 0.4209], ["Ga", 0.0, 0.8333, 0.4209], ["Ga", 1.0, 0.3333, 0.4209], ["N", 0.0, 0.5, 0.4076], ["N", 0.1667, 0.8333, 0.4076], ["N", 0.0, 0.0, 0.4076], ["N", 0.1667, 0.3333, 0.4076], ["N", 0.3333, 0.6667, 0.4076], ["N", 0.3333, 0.1667, 0.4076], ["N", 0.5, 0.5, 0.4076], ["N", 0.6667, 0.8333, 0.4076], ["N", 0.5, 0.0, 0.4076], ["N", 0.6667, 0.3333, 0.4076], ["N", 0.8333, 0.6667, 0.4076], ["N", 0.8333, 0.1667, 0.4076], ["Ga", 0.0, 0.5, 0.367], ["Ga", 0.1667, 0.8333, 0.367], ["Ga", 0.0, 0.0, 0.367], ["Ga", 0.1667, 0.3333, 0.367], ["Ga", 0.3333, 0.6667, 0.367], ["Ga", 0.3333, 0.1667, 0.367], ["Ga", 0.5, 0.5, 0.367], ["Ga", 0.6667, 0.8333, 0.367], ["Ga", 0.5, 0.0, 0.367], ["Ga", 0.6667, 0.3333, 0.367], ["Ga", 0.8333, 0.6667, 0.367], ["Ga", 0.8333, 0.1667, 0.367], ["N", 0.1667, 0.6667, 0.3537], ["N", 0.3333, 1.0, 0.3537], ["N", 0.1667, 0.1667, 0.3537], ["N", 0.3333, 0.5, 0.3537], ["N", 0.5, 0.8333, 0.3537], ["N", 0.5, 0.3333, 0.3537], ["N", 0.6667, 0.6667, 0.3537], ["N", 0.8333, 1.0, 0.3537], ["N", 0.6667, 0.1667, 0.3537], ["N", 0.8333, 0.5, 0.3537], ["N", 0.0, 0.8333, 0.3537], ["N", 1.0, 0.3333, 0.3537], ["H", 0.3333, 1.0, 0.3325], ["H", 0.1667, 0.1667, 0.3325], ["H", 0.3333, 0.5, 0.3325], ["H", 0.5, 0.8333, 0.3325], ["H", 0.6667, 0.6667, 0.3325], ["H", 0.6667, 0.1667, 0.3325], ["H", 0.8333, 0.5, 0.3325], ["H", 0.0, 0.8333, 0.3325], ["H", 1.0, 0.3333, 0.3325], ["Ga", 0.9952, 0.496, 0.0003], ["Ga", 0.165, 0.8373, 0.0009], ["Ga", 0.9959, 0.9969, 0.0069], ["Ga", 0.1725, 0.3354, 0.0011], ["Ga", 0.3208, 0.6606, 0.0002], ["Ga", 0.3322, 0.166, 0.9963], ["Ga", 0.5019, 0.4979, 0.9984], ["Ga", 0.6582, 0.8247, 0.9993], ["Ga", 0.4938, 0.9952, 0.9978], ["Ga", 0.6613, 0.3204, 0.9995], ["Ga", 0.8264, 0.6589, 0.9989], ["Ga", 0.8281, 0.1597, 0.0003], ["N", 0.1576, 0.666, 0.0139], ["N", 0.3307, 0.0024, 0.013], ["N", 0.166, 0.1639, 0.0129], ["N", 0.3365, 0.5019, 0.0134], ["N", 0.4922, 0.8275, 0.0127], ["N", 0.4967, 0.3284, 0.0121], ["N", 0.6649, 0.6629, 0.0134], ["N", 0.8269, 0.9927, 0.0137], ["N", 0.6625, 0.1565, 0.014], ["N", 0.8279, 0.4931, 0.013], ["N", 0.9936, 0.8281, 0.0133], ["N", 0.9998, 0.3302, 0.0127], ["Ga", 0.1657, 0.6665, 0.0541], ["Ga", 0.3343, 0.0015, 0.0533], ["Ga", 0.1692, 0.168, 0.0543], ["Ga", 0.3354, 0.5016, 0.0538], ["Ga", 0.4988, 0.8332, 0.0532], ["Ga", 0.4996, 0.3327, 0.0529], ["Ga", 0.6661, 0.6659, 0.0535], ["Ga", 0.8304, 0.9989, 0.0546], ["Ga", 0.6654, 0.1651, 0.0538], ["Ga", 0.8322, 0.4988, 0.0535], ["Ga", 0.9989, 0.8304, 0.0545], ["Ga", 0.9999, 0.3332, 0.0536], ["N", 0.0, 0.5, 0.0672], ["N", 0.1667, 0.8333, 0.0672], ["N", 0.0, 0.0, 0.0672], ["N", 0.1667, 0.3333, 0.0672], ["N", 0.3333, 0.6667, 0.0672], ["N", 0.3333, 0.1667, 0.0672], ["N", 0.5, 0.5, 0.0672], ["N", 0.6667, 0.8333, 0.0672], ["N", 0.5, 0.0, 0.0672], ["N", 0.6667, 0.3333, 0.0672], ["N", 0.8333, 0.6667, 0.0672], ["N", 0.8333, 0.1667, 0.0672], ["Ga", 0.0, 0.5, 0.1079], ["Ga", 0.1667, 0.8333, 0.1079], ["Ga", 0.0, 0.0, 0.1079], ["Ga", 0.1667, 0.3333, 0.1079], ["Ga", 0.3333, 0.6667, 0.1079], ["Ga", 0.3333, 0.1667, 0.1079], ["Ga", 0.5, 0.5, 0.1079], ["Ga", 0.6667, 0.8333, 0.1079], ["Ga", 0.5, 0.0, 0.1079], ["Ga", 0.6667, 0.3333, 0.1079], ["Ga", 0.8333, 0.6667, 0.1079], ["Ga", 0.8333, 0.1667, 0.1079], ["N", 0.1667, 0.6667, 0.1212], ["N", 0.3333, 1.0, 0.1212], ["N", 0.1667, 0.1667, 0.1212], ["N", 0.3333, 0.5, 0.1212], ["N", 0.5, 0.8333, 0.1212], ["N", 0.5, 0.3333, 0.1212], ["N", 0.6667, 0.6667, 0.1212], ["N", 0.8333, 1.0, 0.1212], ["N", 0.6667, 0.1667, 0.1212], ["N", 0.8333, 0.5, 0.1212], ["N", 0.0, 0.8333, 0.1212], ["N", 1.0, 0.3333, 0.1212], ["Ga", 0.1667, 0.6667, 0.1618], ["Ga", 0.3333, 1.0, 0.1618], ["Ga", 0.1667, 0.1667, 0.1618], ["Ga", 0.3333, 0.5, 0.1618], ["Ga", 0.5, 0.8333, 0.1618], ["Ga", 0.5, 0.3333, 0.1618], ["Ga", 0.6667, 0.6667, 0.1618], ["Ga", 0.8333, 1.0, 0.1618], ["Ga", 0.6667, 0.1667, 0.1618], ["Ga", 0.8333, 0.5, 0.1618], ["Ga", 0.0, 0.8333, 0.1618], ["Ga", 1.0, 0.3333, 0.1618], ["N", 0.0, 0.5, 0.1751], ["N", 0.1667, 0.8333, 0.1751], ["N", 0.0, 0.0, 0.1751], ["N", 0.1667, 0.3333, 0.1751], ["N", 0.3333, 0.6667, 0.1751], ["N", 0.3333, 0.1667, 0.1751], ["N", 0.5, 0.5, 0.1751], ["N", 0.6667, 0.8333, 0.1751], ["N", 0.5, 0.0, 0.1751], ["N", 0.6667, 0.3333, 0.1751], ["N", 0.8333, 0.6667, 0.1751], ["N", 0.8333, 0.1667, 0.1751], ["Ga", 0.0, 0.5, 0.2158], ["Ga", 0.1667, 0.8333, 0.2158], ["Ga", 0.0, 0.0, 0.2158], ["Ga", 0.1667, 0.3333, 0.2158], ["Ga", 0.3333, 0.6667, 0.2158], ["Ga", 0.3333, 0.1667, 0.2158], ["Ga", 0.5, 0.5, 0.2158], ["Ga", 0.6667, 0.8333, 0.2158], ["Ga", 0.5, 0.0, 0.2158], ["Ga", 0.6667, 0.3333, 0.2158], ["Ga", 0.8333, 0.6667, 0.2158], ["Ga", 0.8333, 0.1667, 0.2158], ["N", 0.1667, 0.6667, 0.2291], ["N", 0.3333, 1.0, 0.2291], ["N", 0.1667, 0.1667, 0.2291], ["N", 0.3333, 0.5, 0.2291], ["N", 0.5, 0.8333, 0.2291], ["N", 0.5, 0.3333, 0.2291], ["N", 0.6667, 0.6667, 0.2291], ["N", 0.8333, 1.0, 0.2291], ["N", 0.6667, 0.1667, 0.2291], ["N", 0.8333, 0.5, 0.2291], ["N", 0.0, 0.8333, 0.2291], ["N", 1.0, 0.3333, 0.2291], ["H", 0.3333, 1.0, 0.2503], ["H", 0.1667, 0.1667, 0.2503], ["H", 0.3333, 0.5, 0.2503], ["H", 0.5, 0.8333, 0.2503], ["H", 0.6667, 0.6667, 0.2503], ["H", 0.6667, 0.1667, 0.2503], ["H", 0.8333, 0.5, 0.2503], ["H", 0.0, 0.8333, 0.2503], ["H", 1.0, 0.3333, 0.2503], ["O", 0.3644, 0.3109, 0.8013], ["Y", 0.7984, 0.4608, 0.9376], ["Y", 0.3495, 0.3774, 0.9321], ["O", 0.905, 0.7843, 0.7187], ["Y", 0.0139, 0.311, 0.9427], ["O", 0.2678, 0.6485, 0.9631], ["O", 0.3213, 0.1675, 0.9574], ["Hf", 0.8206, 0.7525, 0.7569], ["O", 0.5179, 0.5089, 0.6217], ["O", 0.4721, 0.2069, 0.6719], ["O", 0.8766, 0.754, 0.8322], ["O", 0.7606, 0.6501, 0.6742], ["Hf", 0.6723, 0.6773, 0.8249], ["N", 0.472, 0.9833, 0.9593], ["Y", 0.0205, 0.4106, 0.8138], ["N", 0.6088, 0.2844, 0.7835], ["O", 0.5919, 0.9829, 0.781], ["Y", 0.2515, 0.851, 0.8698], ["Y", 0.5308, 0.2865, 0.8795], ["N", 0.9466, 0.2068, 0.7929], ["O", 0.6712, 0.4715, 0.9047], ["O", 0.8425, 0.145, 0.9626], ["Y", 0.5165, 0.3985, 0.7655], ["Y", 0.9403, 0.0327, 0.8201], ["O", 0.1086, 0.2546, 0.9083], ["N", 0.8753, 0.49, 0.8054], ["Y", 0.0529, 0.1785, 0.6583], ["Hf", 0.5151, 0.1025, 0.7591], ["O", 0.7021, 0.3758, 0.622], ["O", 0.2523, 0.5997, 0.6782], ["O", 0.1562, 0.8575, 0.9623], ["Hf", 0.3351, 0.0121, 0.9355], ["Y", 0.1798, 0.7439, 0.7575], ["O", 0.499, 0.1408, 0.911], ["O", 0.8593, 0.2954, 0.9099], ["N", 0.6875, 0.8314, 0.7355], ["Y", 0.3147, 0.3873, 0.84], ["O", 0.4783, 0.9927, 0.723], ["O", 0.4354, 0.4349, 0.6797], ["N", 0.8677, 0.9609, 0.6706], ["O", 0.1594, 0.8586, 0.6212], ["Hf", 0.1393, 0.1313, 0.8812], ["O", 0.6418, 0.8062, 0.9618], ["O", 0.939, 0.0829, 0.867], ["O", 0.4627, 0.612, 0.9133], ["N", 0.1759, 0.074, 0.6607], ["O", 0.5749, 0.7777, 0.673], ["Y", 0.3171, 0.233, 0.6971], ["Hf", 0.1256, 0.6928, 0.9406], ["O", 0.1817, 0.3433, 0.626], ["Y", 0.1645, 0.4869, 0.7156], ["N", 0.7932, 0.2487, 0.8446], ["Hf", 0.9301, 0.2559, 0.8735], ["Y", 0.6241, 0.1896, 0.6989], ["Y", 0.182, 0.6918, 0.6441], ["O", 0.9711, 0.6306, 0.9129], ["O", 0.6164, 0.9277, 0.909], ["Y", 0.8367, 0.3274, 0.6428], ["Y", 0.977, 0.8503, 0.6492], ["O", 0.6744, 0.2879, 0.9629], ["Y", 0.4262, 0.8046, 0.6983], ["Hf", 0.7435, 0.8013, 0.6953], ["N", 0.0129, 0.5581, 0.7292], ["Y", 0.8116, 0.071, 0.7597], ["N", 0.3315, 0.6721, 0.7391], ["Hf", 0.6949, 0.3455, 0.8226], ["Hf", 0.3355, 0.0404, 0.6466], ["O", 0.3313, 0.0005, 0.7783], ["Y", 0.5953, 0.0165, 0.8298], ["Y", 0.6756, 0.6743, 0.9328], ["O", 0.7469, 0.7457, 0.8885], ["O", 0.5149, 0.494, 0.9604], ["Y", 0.5187, 0.7611, 0.7657], ["O", 0.8558, 0.157, 0.6208], ["O", 0.0303, 0.7057, 0.6723], ["O", 0.4432, 0.8589, 0.8549], ["O", 0.1577, 0.6439, 0.7964], ["N", 0.4837, 0.153, 0.8387], ["O", 0.1404, 0.2864, 0.6977], ["Y", 0.4515, 0.7824, 0.9386], ["O", 0.195, 0.0036, 0.8962], ["O", 0.7109, 0.1247, 0.6677], ["Y", 0.6659, 0.1119, 0.9336], ["O", 0.73, 0.5368, 0.7434], ["O", 0.6229, 0.6363, 0.7842], ["O", 0.1734, 0.1405, 0.8385], ["O", 0.1108, 0.3759, 0.8521], ["O", 0.8207, 0.6435, 0.961], ["O", 0.662, 0.4827, 0.8447], ["Y", 0.8314, 0.4248, 0.76], ["Y", 0.3607, 0.5232, 0.6472], ["N", 0.2825, 0.8133, 0.9154], ["O", 0.3562, 0.8916, 0.665], ["O", 0.3515, 0.6825, 0.6214], ["O", 0.1986, 0.3466, 0.9634], ["O", 0.4857, 0.5971, 0.8428], ["N", 0.4464, 0.1156, 0.6119], ["O", 0.8671, 0.9203, 0.7809], ["O", 0.1874, 0.9079, 0.8273], ["O", 0.3426, 0.3047, 0.8814], ["O", 0.0527, 0.6647, 0.8553], ["Hf", 0.3216, 0.1046, 0.8138], ["O", 0.7762, 0.4095, 0.6822], ["Y", 0.7066, 0.9561, 0.6438], ["Y", 0.8497, 0.6334, 0.8761], ["Y", 0.608, 0.4421, 0.6552], ["O", 0.9915, 0.7536, 0.7744], ["O", 0.4539, 0.2337, 0.7339], ["O", 0.0133, 0.5063, 0.6226], ["Y", 0.5648, 0.7713, 0.8773], ["Hf", 0.8956, 0.604, 0.7015], ["N", 0.8395, 0.844, 0.6106], ["Hf", 0.0268, 0.7101, 0.8156], ["O", 0.9926, 0.4891, 0.9608], ["O", 0.7345, 0.2103, 0.7403], ["O", 0.6958, 0.8703, 0.8315]]}, "definitions": "The barrier for holes is the channel's valence edge less the insulator's, and that for electrons is the insulator's conduction edge less the channel's. By our own rule, the glass's valence edge passes over one filled level for every 20 anions, which in oxides usually puts it 0.2 to 0.7 eV under the highest, and with nitrogen can put it further. Its conduction edge passes over up to as many empty levels that are spread over fewer than ten atoms.", "run_times": ["r²SCAN and HSE06 on the channel's crystal (4 atoms): 11 s on 16 vCPUs (Intel Xeon).", "melt, quench and vibrations of the glass with PET-MAD, 6 runs (100 atoms): 1,545 to 2,049 s each on 4 vCPUs (AMD EPYC).", "r²SCAN relaxation of the glass in the DFT code, 6 runs (100 atoms): 131 to 316 s each on 16 vCPUs (AMD EPYC, Intel Xeon).", "levels of the glass in the DFT code, once with HSE06 and twice with dielectric-dependent PBE0, 6 runs (100 atoms): 417 to 570 s each on 16 vCPUs (Intel Xeon).", "melt and quench of the insulator on the channel with PET-MAD, 10 runs (284 atoms): 1,032 to 2,130 s each on 16 vCPUs (AMD EPYC, Intel Xeon).", "r²SCAN relaxation of the stack in the DFT code, 10 runs (374 atoms): 495 to 1,016 s each on 16 vCPUs (AMD EPYC, Intel Xeon)."]}